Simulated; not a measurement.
{"formula": "YVOSe2", "space_group": "C2/m", "property": "electronic permittivity and Born charges", "method": {"name": "HSE06 perturbation theory, with the ions held, on the structure from r²SCAN, in its magnetic order", "program": "dft", "known_error": "In our tests of HSE06 on 15 magnetic insulators, beside four in which it gave no value or didn't finish, the electronic permittivity was typically 6% from the measured one, and no crystal's mean error was much over 10%, except in two compounds of Eu, whose values were 20 and 51% too high."}, "notes": ["HSE06, or a U, can also open a gap in a crystal that is really a metal, and an insulator's response then doesn't apply to it.", "The indices and the reflectance, at normal incidence, hold well below the gap and above the vibrations, and the polarisability is by Clausius and Mossotti's relation. A single permittivity is a mean over directions, and the single index and the reflectance follow from the mean electronic permittivity. The principal indices are listed lowest first, and the birefringence is their spread.", "Tensors have x along a and y in the plane of a and b, and a Born tensor is that of the atom at its site's listed position, with a row for each direction of the field. An element's sites are numbered in the structure's order.", "The structure's stability wasn't tested in HSE06.", "The remaining notes are on the crystal's structure and ground state.", "r²SCAN can give a metal moments that are too large, or that the real one lacks, and can choose the wrong order."], "caution": "Some of these results are doubtful; see the notes after them.", "values": {"electronic_permittivity": 9.12, "refractive_index": 3.02, "principal_refractive_indices": [2.794, 3.06, 3.193], "birefringence": 0.399, "reflectance_below_the_gap": 0.253, "electronic_polarisability_Å3_per_formula_unit": 15.7, "electronic_permittivity_tensor": [[9.3, 0, 0.32], [0, 10.2, 0], [0.32, 0, 7.87]], "born_charges_e": [{"site": "Y", "mean": 4.36, "tensor": [[4.49, 0, 0.36], [0, 4.21, 0], [0.19, 0, 4.38]]}, {"site": "V1", "mean": 2.93, "tensor": [[2.49, 0, -0.12], [0, 4.11, 0], [-0.36, 0, 2.18]]}, {"site": "V2", "mean": 3.26, "tensor": [[3.18, 0, 0.16], [0, 3.38, 0], [0.26, 0, 3.21]]}, {"site": "O", "mean": -3.03, "tensor": [[-3.37, 0, 0.24], [0, -2.55, 0], [0.53, 0, -3.17]]}, {"site": "Se1", "mean": -2.01, "tensor": [[-1.83, 0, -0.21], [0, -2.04, 0], [-0.2, 0, -2.15]]}, {"site": "Se2", "mean": -2.42, "tensor": [[-2.13, 0, -0.41], [0, -3.36, 0], [-0.47, 0, -1.76]]}]}, "structure": {"cell": {"a": 11.596, "b": 3.681, "c": 8.471, "beta": 93.58}, "sites": [["Y", "4i", 0.2261, 0, 0.3177], ["V", "2a", 0, 0, 0], ["V", "2d", 0, 0.5, 0.5], ["O", "4i", 0.3347, 0, 0.5562], ["Se", "4i", 0.058, 0, 0.7059], ["Se", "4i", 0.3535, 0, 0.9452]], "relaxed_in": "r²SCAN", "starting_structure": "a guess, made by putting other elements into another crystal's structure, and relaxing or resizing it with learned potentials"}, "ground_state": {"method": "r²SCAN", "program": "dft", "energy_above_hull_meV_per_atom": 62, "magnetic_order": "ferromagnetic", "kind_of_order_is_decided_in_this_method": false}, "notes_on_the_results": {"notes": ["Those differ slightly, which adds to the error of any difference between the runs, and can by itself fail a check.", "The field's first k-mesh was too coarse, so HSE06's response is from a finer one.", "The crystal has no gap in r²SCAN, and a separate run found one of 0.53 eV in HSE06.", "Where the gap without exact exchange is narrow or closed, as it is here, HSE06's electronic permittivity can be far off.", "The remaining notes are on the crystal's structure and ground state.", "The magnetic order is undecided, since the lowest states are too close to rank with confidence.", "The ground state's bands, in r²SCAN, touch or overlap only slightly, and that functional can close a real gap."]}, "run_times": {"this_property": ["HSE06 single point (10 atoms, 48 k-points, spin-polarised): 38 s on 16 vCPUs (AMD EPYC).", "HSE06 DFPT permittivity and Born charges with their ground state (10 atoms, 48 k-points, spin-polarised): 20 min on 32 vCPUs (Intel Xeon).", "PBEsol+U single point, 12 runs (10 atoms, spin-polarised): from 9 s (30 k-points, light settings) to 34 s (48 k-points) on 4 vCPUs (Intel Xeon), summing to 4.1 min.", "PBEsol+U single point (10 atoms, 540 k-points, spin-polarised): 14 s on 16 vCPUs (AMD EPYC).", "PBEsol+U search for the lowest filling of the orbitals, 2 runs (10 atoms, 16 k-points, spin-polarised, light settings): 18 s to 2.0 min each on 4 vCPUs (Intel Xeon).", "PBEsol+U single point with band energies, 4 runs (10 atoms, 540 k-points, spin-polarised): from 14 s (bands at 5 k-points) to 45 s (bands at 15 k-points) on 16 vCPUs, summing to 1.9 min.", "HSE06 DFPT permittivity and Born charges with their ground state (10 atoms, 192 k-points, further k-points of its own for the field's response, spin-polarised): 50 min on 32 vCPUs (Intel Xeon).", "Together these used 38 vCPU-hours."]}}